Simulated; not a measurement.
{"formula": "K2PdBrCl3", "space_group": "Amm2", "property": "lattice thermal conductivity", "of": {"temperature_K": 600}, "method": {"name": "the phonons' Boltzmann equation with three-phonon, four-phonon and isotope scattering, and wave-like tunnelling between branches, on forces from r²SCAN+rVV10", "program": "The DFT code, phono3py 4.13 and FourPhonon 1.3, with our own scripts for the force constants", "known_error": "In our tests near 300 K, some in PBEsol, crystals that were too anharmonic for this method or had imaginary modes came out at 0.3 to 4 times the measured value."}, "notes": ["Br and Cl are ordered here on sites with like surroundings, over which a real sample may mix them at random. The conductivity is the ordered model's. Scattering by disorder is left out, so the disordered alloy's may be several times lower, above all where it mixes unlike masses.", "An element's sites are numbered in the order in which the structure lists them.", "Wavevectors q are in the reciprocal axes of the conventional cell.", "The remaining notes are on the crystal's structure and ground state.", "In our tests on compounds of Rh, Ir, Pd, Pt or Au with oxygen or a halogen, the gap in r²SCAN+rVV10 was typically 30 to 50% narrower than HSE06's, which may itself be too wide."], "caution": "Some of these results are doubtful; see the notes after them.", "structure": {"cell": {"a": 4.062, "b": 10.299, "c": 9.721}, "sites": [["K", "4d", 0, 0.2394, 0], ["Pd", "2b", 0.5, 0, 0.2517], ["Br", "2b", 0.5, 0, 0.5024], ["Cl", "2b", 0.5, 0, 0.0113], ["Cl", "4e", 0.5, 0.2249, 0.2514]], "relaxed_in": "r²SCAN+rVV10", "starting_structure": "a calculated one from the Materials Project"}, "values": {"conductivity_W_per_m_K": null}, "ground_state": {"method": "r²SCAN+rVV10", "program": "dft", "energy_above_hull_meV_per_atom": 1, "magnetic_order": "none"}, "notes_on_the_results": {"notes": ["The conductivity isn't settled, since in displacements as large as thermal motion's at 600 K the cubic forces are 32.9% of the harmonic ones, and we trust force constants of the lattice at rest only up to 30%. The fitted force constants give no imaginary phonon.", "Its phonons' widths are on average 14.0% of their frequencies, where we trust this perturbation theory only up to 8%. Without four-phonon scattering, whose calculated rates are unsure once they are so high, the mean width would be 9.3%. The solution itself came to 0.45 W/(m K), as a mean over directions. That and the figures below may be far off, and count as no values. In our tests, crystals that were too anharmonic mostly came out at 0.4 to 0.9 times their measured conductivities, but CuI at 4 times. The force constants were fitted to the forces in 206 randomly displaced supercells, with Born charges found by perturbation theory with r²SCAN.", "By direction, the solution came to 0.36 W/(m K) along a, 0.51 along b and 0.47 along c.", "The heat capacity is 1.41 MJ/(m³ K). In displacements as large as classical thermal motion's, the cubic forces are 33% of the harmonic ones. The strongest bonds set that figure, which says little of a loosely held atom. Over all the modes, most of which carry little heat, the phonons' widths are on average 14.0% of their frequencies, and would be 9.3% without four-phonon scattering. Four-phonon collisions make 21% of the scattering of those that carry the heat.", "Half of the heat is carried by phonons below 31 cm⁻¹, and nine tenths below 88, in a spectrum that reaches 334 and whose widest gap runs from 221 to 281. Half is carried by free paths of over 4.7 nm, in modes that hold 1.0% of the heat capacity. Half is carried by phonons that are faster than 1.7 km/s, and half by those that live longer than 2.5 ps. These medians follow whichever modes still carry the heat, so more scattering can raise them.", "By frequency, in steps of 20 cm⁻¹ from zero, the shares of the heat are 28, 36, 18, 6, 3, 3 and 3%, with 3% above 140. By branch, counted from the lowest at each wavevector, the first 6 carry 22, 31, 29, 3, 3 and 2%, and the other 15 together 10%.", "These are the 8 modes with the largest shares of the heat on this mesh of 1,666 wavevectors, each with its number of equivalent wavevectors, its frequency, speed and lifetime, and their joint share: branch 3 at q = (1/17, 0, 0), ×2, 15 cm⁻¹, 3.0 km/s, 23 ps, 3.2%; branch 3 at q = (0, 1/7, 1/7), ×4, 23 cm⁻¹, 3.3 km/s, 9.3 ps, 2.7%; branch 2 at q = (0, 0, 1/7), ×2, 11 cm⁻¹, 2.2 km/s, 30 ps, 2.3%; branch 3 at q = (0, 1/7, 0), ×2, 15 cm⁻¹, 3.2 km/s, 15 ps, 2.3%; branch 2 at q = (0, 1/7, 0), ×2, 10 cm⁻¹, 2.1 km/s, 30 ps, 2.1%; branch 3 at q = (0, 0, 1/7), ×2, 14 cm⁻¹, 2.8 km/s, 15 ps, 2.0%; branch 2 at q = (1/17, 1/7, 1/7), ×8, 16 cm⁻¹, 1.8 km/s, 11 ps, 1.9%; branch 1 at q = (1/17, 1/7, 0), ×4, 12 cm⁻¹, 1.9 km/s, 18 ps, 1.6%. The modes nearest Γ also stand for the longer waves that the mesh misses, so their shares, and those of the lowest frequencies, depend on the mesh. The four-phonon rates are sampled at random, so the lifetime and share of a mode that is scattered mostly that way can be far off.", "It would be 19% higher without four-phonon scattering, the same with one isotope of each element, and the same by relaxation times, which treat every collision as resisting the flow. Tunnelling between modes gives 36% of it, or 0.16 W/(m K), which is left out of the shares of the heat above. Our own correction for the longest sound waves, which phono3py's mesh samples poorly, gives 7% of the conductivity. In grains of 100 nm, whose walls scatter every phonon, it is 0.41 W/(m K), or 91% as much. That includes 0.16 W/(m K) of tunnelling, which was calculated again with the walls' scattering added to the modes' widths. Of the heat in those grains, tunnelling aside, half is carried below 34 cm⁻¹ and nine tenths below 98, and the lowest three branches carry 79%. With tunnelling, the conductivity within such a grain is 0.33 W/(m K) along a, 0.47 along b and 0.44 along c. Tunnelling isn't calculated again for the mean values without four-phonon scattering and with one isotope of each element, but is held at 0.16 W/(m K).", "By the fitted force constants, the lowest optical mode at Γ is 60 cm⁻¹, moving the atoms mostly along a, with 72% of its kinetic energy on Br and 23% on Cl (17% on Cl1); and the lowest mode of the waves that double the cell, at q = (0, 1/2, 1/2), is 31 cm⁻¹, with 37% of its kinetic energy on Pd, 30% on Cl (20% on Cl2 and 10% on Cl1) and 24% on Br. Under 40 cm⁻¹ the fit can be off by tens of cm⁻¹, and can hide a weak instability. A mode can be low because its atoms are heavy, so these shares needn't show which atom is held most loosely.", "At 600 K its phonons are strongly damped. Heat then also shifts their frequencies, which is left out, and can change the value by a third or more.", "A separate calculation of its harmonic spectrum, by frozen waves, found no imaginary mode at its own wavevectors."]}, "run_times": {"this_property": ["Drawing of randomly displaced supercells: 1 s on 4 vCPUs (AMD EPYC).", "r²SCAN+rVV10 single point, 154 runs: from 4 s (28 atoms, 2×2×2 k-mesh) to 20 s (35 atoms, 8 k-points) on 16 vCPUs, summing to 23 min.", "r²SCAN+rVV10 single point, 56 runs: from 16 s (21 atoms, 2×2×2 k-mesh) to 38 s (21 atoms, 12 k-points) on 4 vCPUs (Intel Xeon), summing to 23 min.", "r²SCAN DFPT permittivity and Born charges with their ground state (7 atoms, 72 k-points, further k-points of its own for the field's response): 7 s on 16 vCPUs (AMD EPYC).", "phono3py and FourPhonon, phonon Boltzmann transport with three-phonon scattering and randomly sampled four-phonon processes, after a fit of force constants to given forces (7 atoms, 1,666 three-phonon q-points): 6.0 min on 16 vCPUs (Intel Xeon).", "Together these used 9.4 vCPU-hours."]}}